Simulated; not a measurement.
{"formula": "SrZrN2", "space_group": "R-3m", "property": "electronic permittivity and Born charges", "method": {"name": "HSE06 perturbation theory, with the ions held, on the structure from r²SCAN", "program": "dft", "known_error": "In our tests of HSE06 on 19 crystals without moments, the electronic permittivity was typically 2% from the measured one, and at worst 35% too low."}, "notes": ["The indices and the reflectance, at normal incidence, hold well below the gap and above the vibrations, and the polarisability is by Clausius and Mossotti's relation. A single permittivity is a mean over directions, and the single index and the reflectance follow from the mean electronic permittivity. The principal indices are listed lowest first, and the birefringence is their spread.", "Tensors have x along a and y in the plane of a and b, and a Born tensor is that of the atom at its site's listed position, with a row for each direction of the field.", "The structure's stability wasn't tested in HSE06."], "caution": "Some of these results are doubtful; see the notes after them.", "structure": {"cell": {"a": 3.373, "c": 17.751}, "sites": [["Sr", "3a", 0, 0, 0], ["Zr", "3b", 0, 0, 0.5], ["N", "6c", 0, 0, 0.2335]], "relaxed_in": "r²SCAN", "starting_structure": "a calculated one from the Materials Project"}, "values": {"electronic_permittivity": 7.8, "refractive_index": 2.79, "principal_refractive_indices": [2.656, 2.858, 2.858], "birefringence": 0.201, "reflectance_below_the_gap": 0.223, "electronic_polarisability_Å3_per_formula_unit": 9.65, "electronic_permittivity_tensor": [[8.17, 0, 0], [0, 8.17, 0], [0, 0, 7.06]], "born_charges_e": [{"site": "Sr", "mean": 2.89, "tensor": [[2.38, 0, 0], [0, 2.38, 0], [0, 0, 3.9]]}, {"site": "Zr", "mean": 5.32, "tensor": [[6.31, 0, 0], [0, 6.31, 0], [0, 0, 3.33]]}, {"site": "N", "mean": -4.1, "tensor": [[-4.34, 0, 0], [0, -4.34, 0], [0, 0, -3.62]]}]}, "ground_state": {"method": "r²SCAN", "program": "dft", "energy_above_hull_meV_per_atom": 0, "magnetic_order": "none"}, "notes_on_the_results": {"notes": ["Where the gap without exact exchange is narrow or closed, as it is here, HSE06's electronic permittivity can be far off.", "The remaining notes are on the crystal's structure and ground state.", "At its size, the gap in r²SCAN is typically 20 to 40% too narrow, by our tests, and can be under half the real one."]}, "run_times": {"this_property": ["HSE06 single point (4 atoms, 196 k-points): 9 s on 16 vCPUs (AMD EPYC).", "HSE06 DFPT permittivity and Born charges with their ground state (4 atoms, 196 k-points, 1,728-point k-mesh for the field's response in a reduced basis, 3,840-point k-mesh for the sum of the electric susceptibility, 4×4×4 k-mesh for the exact exchange in that response): 4.3 min on 32 vCPUs (AMD EPYC).", "Together these used 2.3 vCPU-hours."]}}